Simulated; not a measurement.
{"formula": "La4Ir2In5", "space_group": "P2/m", "property": "plasma frequency and Fermi velocity", "method": {"name": "r²SCAN", "program": "The DFT code and BoltzTraP2 26.3.1", "known_error": "In our tests on 28 metals, its plasma frequencies missed the measured ones by 13% in the median and were mostly too high, most of all in the magnets Fe and FeSn, at 1.7 and 2.6 times the measured."}, "notes": ["BoltzTraP2 interpolated the bands from 3861 irreducible k-points. The sums over the Fermi surface are at 300 K, without spin–orbit coupling. The plasma frequency is Drude's, unscreened. All electrons are taken to have one mean free path λ, which isn't calculated. Correlations that make electrons heavier are left out."], "values": {"plasma_frequency_eV": 3.48, "rms_fermi_velocity_1e5_m_per_s": 4.75, "resistivity_times_mean_free_path_1e-16_ohm_m2": 20.7, "lowest_plasma_frequency_eV": 2.95, "highest_plasma_frequency_eV": 4.22, "resistivity_times_mean_free_path_along_best_axis_1e-16_ohm_m2": 14.7, "resistivity_times_mean_free_path_along_worst_axis_1e-16_ohm_m2": 27.7}, "structure": {"cell": {"a": 7.912, "b": 3.881, "c": 9.828, "beta": 93.77}, "sites": [["La", "2m", 0.2792, 0, 0.5535], ["La", "2m", 0.3303, 0, 0.1498], ["Ir", "2n", 0.4191, 0.5, 0.3556], ["In", "1b", 0, 0.5, 0], ["In", "2n", 0.0473, 0.5, 0.318], ["In", "2n", 0.3157, 0.5, 0.8444]], "relaxed_in": "r²SCAN", "starting_structure": "a calculated one from the Alexandria database"}, "ground_state": {"method": "r²SCAN", "program": "dft", "energy_above_hull_meV_per_atom": 71, "magnetic_order": "none"}, "notes_on_the_results": {"notes": ["The plasma frequency is 4.22 eV along b, 3.12 at 11° from the normal to the bc plane and 2.95 at 11° from c, with a root mean square of 3.48. On their own k-mesh, these sums have 0.56 states per eV and atom at the Fermi level.", "The resistivity times λ is 14.7 × 10⁻¹⁶ Ω m² along b, 24.4 along a and 27.7 normal to the ab plane, with a harmonic mean of 20.7."]}, "run_times": {"this_property": ["r²SCAN single point with band energies, 11 runs (11 atoms, 150 k-points): from 18 s (bands at 74 k-points) to 79 s (bands at 1,386 k-points) on 16 vCPUs (AMD EPYC), summing to 7.8 min.", "BoltzTraP2, band interpolation and Boltzmann transport, 4 runs (11 atoms): from 2 s (9 bands, 74 irreducible k-points) to 11 s (10 bands, 1,386 irreducible k-points) on 4 vCPUs (AMD EPYC), summing to 21 s.", "BoltzTraP2, band interpolation and Boltzmann transport (11 atoms, 10 bands, 3,861 irreducible k-points): 47 s on 32 vCPUs (AMD EPYC).", "Together these used 2.5 vCPU-hours."]}}